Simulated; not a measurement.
{"formula": "ZrO2", "space_group": "Pbca", "property": "point defect", "of": {"defect": "interstitial Li"}, "method": {"name": "r²SCAN supercell at one k-point, searched from several starting structures in PBEsol, corrected for its size, and set against HSE06's band edges", "program": "VASP 6.6.1, with our DFT code for the band edges and the permittivity, and pydefect 0.10.1 for the correction"}, "notes": ["Charges from +1 to −1 were calculated, in a supercell of 96 atoms whose images lie 10.5 Å apart. There, at one mean-value k-point, away from Γ, VASP relaxed eight defect structures with PBEsol, and then, with r²SCAN, the best at each charge that the defect held. A relaxation stops, often at its first step in the second functional, once it is predicted to gain under 4 meV more in the first or 8 meV in the second, and that gain is counted. One that runs out of steps may have up to 50 meV left. The size correction (after Kumagai and Oba) uses a static permittivity of 22 to 28 by axis.", "Only its likeliest places were calculated, so a lower one may have been missed. Only the nearest neighbours are listed, so longer bonds may be left out. HSE06 often makes so wide a gap too narrow, by a few tenths of an eV or, in the widest, by over 2 eV, so levels may lie further from one edge or both than is given, and one just inside the true gap may be missed. The edges' error also passes into the formation energies of charged states, and of those with a shallow or localised carrier.", "The remaining notes are on the crystal's structure and ground state.", "The gap in r²SCAN is typically 20 to 30% too narrow, by our tests."], "structure": {"cell": {"a": 5.099, "b": 10.092, "c": 5.27}, "sites": [["Zr", "8c", 0.247, 0.1156, 0.0342], ["O", "8c", 0.0021, 0.0222, 0.7388], ["O", "8c", 0.1277, 0.7104, 0.3742]], "relaxed_in": "r²SCAN", "starting_structure": "a calculated one from the Materials Project"}, "values": {"host_band_gap_eV": 5.38, "stable_charges": [1, 0], "further_charges_may_be_stable": true, "transition_levels": [{"charges": "+1/0", "above_valence_band_eV": 4.91, "below_conduction_band_eV": 0.46, "kind": "electron localised at the defect"}], "formation_energy_with_fermi_level_at_valence_band_top_eV": {"+1": -2.85, "0": 2.06}, "formation_energy_with_fermi_level_in_mid_gap_eV": -0.16, "growth_for_these_energies": {"favours_the_defect": "most", "chemical_potentials_from_elements_at_0_K_eV": {"Li": -0.59}, "in_equilibrium_with": ["solid ZrO (structure by analogy)", "solid Li₂ZrO₃ from the Materials Project"]}, "unpaired_electrons": {"+1": 0, "0": 1}, "capture_of_a_carrier": {"charge_before": 0, "captures": "hole", "zero_phonon_line_eV": 4.91, "relaxation_energy_eV": 0.71, "mean_phonon_energy_meV": 70, "huang_rhys_factor": 10.2, "classical_barrier_to_nonradiative_capture_eV": 6.16, "emission_peak_if_radiative_eV": 4.2, "emission_width_at_300_K_eV": 0.56}}, "ground_state": {"method": "r²SCAN", "program": "our DFT code", "energy_above_hull_meV_per_atom": 13, "magnetic_order": "none"}, "notes_on_the_results": {"notes": ["Aligned by the mean electrostatic potential, HSE06's valence-band top lies 0.73 eV below r²SCAN's, and its conduction-band bottom 0.37 eV above r²SCAN's, whose gap is 4.27 eV with the supercell's settings. Unless it is said below, a deep level stays put while those edges move, so its depth changes by that edge's shift.", "At the level (+1/0) the electron is localised on a single Zr (one with 7 O neighbours). Its energy is taken from the orbital that it fills, in the distorted cell with that orbital empty, since r²SCAN would spread it out, and moves with the conduction-band bottom from r²SCAN to HSE06. It isn't known whether the defect can turn negative, since no starting structure put a second electron into the first one's distortion.", "At a charge of +1, it has 5 O at 1.74 to 2.12 Å. At a charge of 0 the defect has the localised electron. 53% of its orbital is on one Zr, with 8% on another Zr nearby. The first Zr's 7 bonds to O, of 2.03 to 2.35 Å, change by between −0.04 and +0.09 Å.", "From its element at 0 K, whatever else that would form, it costs 0.59 eV less.", "At a charge of 0 the defect can capture a hole from the valence-band top, which frees 4.91 eV. The atoms then move, by 1.5 amu^½ Å in mass-weighted distance, and give 0.71 eV to phonons, so the emission peaks at 4.20 eV. Of that relaxation, 0.28 eV is the correction for the cell's size, mostly for the ions' polarisation beyond it. The motion and its forces are only those within the cell. By the forces that set off that motion, the phonons' mean energy is 70 meV, and so the Huang–Rhys factor is 10. That makes the band 0.53 eV wide at half its height in the cold, and 0.56 eV at 300 K. The two states' parabolas cross 6.2 eV up, which is the classical barrier to capture without light. Any error in HSE06's gap passes into these energies. Stiff modes rule the phonons' mean energy, so the Huang–Rhys factor is a lower bound. The hole is taken from its band's edge, though by this method it first traps itself in this crystal, by 0.59 eV, which would lower the zero-phonon line by as much. In our tests in GaN, this method's emission peaks were 0.15 to 0.9 eV too low.", "Whether the perfect crystal traps an electron as deeply isn't known.", "O₂ is taken as no richer than at 1000 K and 1 bar, and all else is at 0 K. With the Fermi level less than 2.85 eV above the valence-band top its energy is below zero, so it would form until it had pushed the Fermi level back.", "The remaining notes are on the crystal's structure and ground state.", "The crystal lies 13 meV per atom above another structure of this formula, a measured one (COD 2300296) in space group P2_1/c."], "on_the_method": {"known_error": "This sort of defect wasn't checked systematically, but donors' levels deeper than 0.1 eV were 0.4 eV from measured ones on average, and anion vacancies' 0.6 eV; formation energies were 0.5 eV off for Schottky and Frenkel pairs, nearly all in halides, and a like calculation of neutral oxygen vacancies was 0.8 eV off."}}, "run_times": {"this_property": ["Our DFT code, r²SCAN single point (24 atoms, 48 k-points): 15 s on 4 vCPUs (AMD EPYC).", "Our DFT code, HSE06 single point with band energies (24 atoms, 18 k-points, bands at 3 k-points): 66 s on 16 vCPUs (AMD EPYC).", "Our DFT code, r²SCAN single point with band energies (24 atoms, 64 k-points, bands at 4 k-points): 18 s on 4 vCPUs (AMD EPYC).", "Our DFT code, r²SCAN DFPT Γ-point phonons, permittivity and Born charges with their ground state (24 atoms, 48 k-points, further k-points of its own for the field's response): 71 s on 16 vCPUs (AMD EPYC).", "pydefect, finite-size charge corrections, 15 runs: 2 to 4 s each on 4 vCPUs (AMD EPYC), summing to 37 s.", "Its runs, timed or not, include those on the perfect crystal, and any on an element, but not those behind its hull of competing phases."]}}